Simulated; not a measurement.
{"formula": "RbAg2SbS4", "space_group": "P3_221", "property": "relaxed structure and ground state", "method": {"name": "B3LYP", "program": "dft", "in_general": "The crystal is relaxed with density functional theory in a plane-wave PAW code, using B3LYP, a hybrid functional that was fitted to molecules, with a fifth of exact exchange, with spin. DFT starts from a learned potential's guess (PET-MAD or PET-OMat) where that lies near the starting structure, and from the starting structure too where the guess goes far. A few collinear magnetic orders are tried wherever a moment survives, and the relaxation keeps the starting symmetry unless such an order lowers it. All this is at 0 K, for perfectly ordered crystals, without zero-point energy, spin–orbit coupling, a Hubbard U or long-range dispersion forces. Here r²SCAN relaxes each crystal first and searches its magnetic orders. B3LYP then relaxes it again on a coarser k-mesh, and its energy is corrected to the usual mesh by the change that r²SCAN shows between the two. In HSE06, where we tested it, that leaves an error of about 2 meV per atom in an insulator, and up to 20 in a metal. Where both functionals give a crystal no moments and a gap of over 0.15 eV, and r²SCAN shows that the coarser mesh displaces its structure, that is corrected in the same way."}, "values": {"volume_Å3_per_atom": 29.05, "density_g_per_cm3": 3.94, "band_gap_eV": 2.0, "least_direct_gap_eV": 2.12, "magnetic_order": "none"}, "structure": {"cell": {"a": 6.84, "c": 17.208}, "sites": [["Rb", "3a", 0.4373, 0, "2/3"], ["Ag", "6c", 0.0908, 0.3934, 0.5734], ["Sb", "3b", 0.2766, 0, "1/6"], ["S", "6c", 0.0293, 0.4953, 0.9444], ["S", "6c", 0.0881, 0.7623, 0.5069]], "relaxed_in": "B3LYP", "starting_structure": "a measured one from the Crystallography Open Database", "before_relaxation": {"space_group": "P3_221", "cell": {"a": 6.63, "c": 16.7}, "sites": [["Rb", "3a", 0.443, 0, "2/3"], ["Ag", "6c", 0.0979, 0.3807, 0.5705], ["Sb", "3b", 0.2782, 0, "1/6"], ["S", "6c", 0.0198, 0.4934, 0.9467], ["S", "6c", 0.0924, 0.7598, 0.5079]]}}, "measured": ["Measured at an unlisted temperature: a = 6.630 Å and c = 16.700 Å (Schimek et al., Journal of Solid State Chemistry, 1996; COD 1509707). The relaxed volume is 9.7% larger. In the measured cell, the relaxed fractional coordinates put every atom within 0.13 Å of its measured place."], "notes_on_the_results": {"notes": ["Relaxed RbAg₂SbS₄: space group P3_221, 24 atoms in the primitive cell, 29.05 Å³ per atom, 3.94 g/cm³", "Neighbours: Rb has 8 S at 3.47 to 3.59 Å. Ag has 4 S at 2.57 to 2.81 Å [AgS₄, with angles of 94 to 142°]. Sb has 4 S (2 at 2.37 and 2 at 2.38 Å) [SbS₄ tetrahedron]. S1 has 1 Sb at 2.37 Å, 2 Ag at 2.58 and 2.81 Å and 2 Rb at 3.57 and 3.58 Å. S2 has 1 Sb at 2.38 Å, 2 Ag at 2.57 and 2.78 Å and 2 Rb at 3.47 and 3.59 Å. The shortest Rb–Ag distance is 3.95 Å and Ag–Sb 3.96 Å.", "DFT ends in this structure both from the starting structure and from a learned potential's guess. Those two relaxations were in r²SCAN, from whose result B3LYP went on.", "Elemental Sb couldn't be calculated in B3LYP, so there is no formation energy.", "Magnetism: no moments.", "r²SCAN had relaxed the crystal to 26.89 Å³ per atom.", "Band gap (B3LYP): 2.00 eV, indirect, from A to Γ. At their nearest, the two edges' k-points lie 0.18 Å⁻¹ apart. The least direct gap is 2.12 eV, at Γ. On this structure r²SCAN's gap is 1.07 eV, and its least direct gap is 1.19 eV."]}, "run_times": {"this_calculation": ["r²SCAN single point, 3 runs (24 atoms): from 10 s (36 k-points, spin-polarised) to 20 s (72 k-points) on 16 vCPUs, summing to 43 s.", "r²SCAN single point, 2 runs (24 atoms): 17 s (9 k-points) and 25 s (72 k-points) on 4 vCPUs (AMD EPYC).", "r²SCAN relaxation (24 atoms, 36 k-points, 5 steps): 12 s on 16 vCPUs (AMD EPYC).", "r²SCAN relaxation (24 atoms, 9 k-points, 4 steps): 12 s on 4 vCPUs (AMD EPYC).", "B3LYP relaxation (24 atoms, 9 k-points, 5 steps): 1.7 min on 16 vCPUs (Intel Xeon).", "r²SCAN single point with band energies (24 atoms, 36 k-points, bands at 14 k-points): 17 s on 16 vCPUs (Intel Xeon).", "r²SCAN single point with band energies (24 atoms, 36 k-points, bands at 6 k-points): 39 s on 4 vCPUs (AMD EPYC).", "B3LYP single point with band energies (24 atoms, 36 k-points, bands at 1 k-point): 69 s on 32 vCPUs (AMD EPYC).", "Together these used 90 vCPU-minutes."]}}